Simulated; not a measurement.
{"title": "Mo dissolved in Ru", "series": ["Guests in Ru, on the host's site", "Mo in elemental metals, on the host's site"], "method": "Plane-wave PAW DFT in our DFT code, in a neutral periodic cell of the ideal crystal, of fixed size, at 0 K, with no zero-point energy or spin–orbit coupling. The learned potential PET-OMat-S 1.0 proposed starting structures, and gives none of the values. r²SCAN relaxed them with quicker settings: a 3×3×2 k-mesh, a smearing of 0.2 eV, coarser grids, larger cores for a host's late metals, and plane waves that fade out around 390 eV. r²SCAN's energies are single points at those structures, on a 6×6×5 mesh (interpolated from a coarser one) with that cutoff at 450 eV and a search for lower electronic and magnetic states, and are extrapolated from a smearing of 0.1 eV to none. PBEsol, RPBE and optB86b-vdW gave single points on the coarse mesh, with spin only where r²SCAN has moments and with those structures stretched to each one's own lattice, and take r²SCAN's correction for the mesh.", "definitions": "A solution energy is that of putting one guest atom in the crystal, and is positive where that costs energy. The guest comes from body-centred cubic Mo. A removed host atom joins the host. A relaxation volume is by how much the defect would swell the crystal at a fixed shape (which the bulk modulus also assumes), from the cell's pressure. The strain energy is roughly what that swelling would take off the solution energy, and hasn't been taken off. A route's highest saddle includes the making of any vacancy, and so is its activation energy in equilibrium, along its easiest direction. Routes and sites that aren't listed aren't compared, and may be lower.", "known_errors": "These solution energies haven't been checked against measurements. In metals, solutes' activation energies by vacancies were on average 6% off the measured ones, and their differences 74%. That misses our mark for the differences. In tests, a final mesh 1.6 times as dense moved 9 solution energies by 0.03 eV on average (0.9% of their size, and 0.06 eV at most). Cells of twice the size moved 15 solution energies by 0.05 eV on average (1.4% of their size, and 0.19 eV at most). VASP in our DFT code's place moved 9 solution energies by 0.01 eV on average (0.3% of their size, and 0.03 eV at most).", "host": {"name": "Ru", "structure": "hexagonal close-packed", "space_group": "P6_3/mmc (194)", "r²SCAN lattice constants, Å": [2.704, 2.704, 4.263], "r²SCAN bulk modulus, GPa": 338, "supercell": "96 sites, at least 10.82 Å from their images"}, "sites": {"on the Ru site": {"solution energy, eV": {"r²SCAN": -0.24, "PBEsol": -0.26, "RPBE": -0.24, "optB86b-vdW": -0.26}, "agreement": "r²SCAN, PBEsol, RPBE and optB86b-vdW put it from -0.26 to -0.24 eV, a spread of 8% of r²SCAN's value.", "in r²SCAN": {"guest's nearest atoms' distances, Å": {"Ru": [2.65, 2.65, 2.65, 2.65, 2.65, 2.65, 2.72, 2.72, 2.72, 2.72, 2.72, 2.72]}, "guest's Bader charge, e": 0.85, "guest's Bader volume, Å³": 12.3, "guest's moment, μB": 0.0, "relaxation volume, Å³": 1.9, "those distances in the perfect crystal, Å": {"Ru": [2.64, 2.64, 2.64, 2.64, 2.64, 2.64, 2.7, 2.7, 2.7, 2.7, 2.7, 2.7]}, "guest's distance from the site, Å": 0.0, "largest move of a host atom, Å": 0.02, "strain energy of the fixed cell, eV": 0.0, "atoms around the guest (x y z from it, Å)": "Ru -1.36 -0.78 -2.14; Ru 0.00 1.57 -2.13; Ru 1.36 -0.79 -2.14; Ru -1.36 -0.79 2.14; Ru 0.00 1.57 2.14; Ru 1.36 -0.78 2.14; Ru -2.72 0.01 0.00; Ru -1.36 2.35 0.00; Ru 1.35 -2.36 0.00; Ru -1.35 -2.36 0.00; Ru 1.36 2.35 0.00; Ru 2.72 0.01 0.00"}}}, "compared": {"each route's highest saddle over the guest on its lowest site, eV": {"by vacancies": {"r²SCAN": 5.13, "PBEsol": 5.43, "RPBE": 4.77, "optB86b-vdW": 5.18}}}, "run_times": ["r²SCAN relaxation of the perfect supercell, in our DFT code (96 atoms): 94 s on 16 vCPUs (AMD EPYC).", "r²SCAN single points at the full cutoff, on the fine mesh with a search for lower electronic states, and on the coarse mesh, in our DFT code, 2 runs (96 atoms): 882 to 1,762 s each on 16 vCPUs (AMD EPYC).", "single points in PBEsol, RPBE, optB86b-vdW, in our DFT code, 2 runs (96 atoms): 190 to 459 s each on 8 vCPUs (AMD EPYC).", "relaxations of a reference crystal or molecule in each functional, in our DFT code, 4 runs (1 to 2 atoms): 5 to 13 s each on 8 vCPUs (AMD EPYC).", "a search for single sites' forms with the learned potential PET-OMat-S 1.0, which only proposes structures (96 atoms): 46 s on 4 vCPUs (AMD EPYC).", "r²SCAN relaxations of one site, in our DFT code (96 atoms): 270 s on 8 vCPUs (AMD EPYC)."]}